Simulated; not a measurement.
{"formula": "Sr2MgAg3Al4", "space_group": "P-4m2", "property": "electric field gradients and quadrupole couplings", "method": {"name": "r²SCAN", "program": "dft", "known_error": "In our tests on 74 crystals, 83 quadrupole couplings of various elements lay typically 10% from the measured ones, and within 25% four times in five, though small ones can be far off."}, "notes": ["The gradients are for atoms at rest. Vzz is the tensor's principal value of largest size. A coupling is the size of eQVzz/h, for the isotope's tabulated quadrupole moment Q (Stone, IAEA, INDC(NDS)-0833, 2021). A site's number counts its element's sites in the structure's order."], "caution": "Some of these results are doubtful; see the notes after them.", "structure": {"cell": {"a": 4.437, "c": 11.494}, "sites": [["Sr", "2g", 0, 0.5, 0.2574], ["Mg", "1a", 0, 0, 0], ["Ag", "1b", 0.5, 0.5, 0], ["Ag", "2g", 0, 0.5, 0.6272], ["Al", "1c", 0.5, 0.5, 0.5], ["Al", "1d", 0, 0, 0.5], ["Al", "2g", 0, 0.5, 0.8561]], "relaxed_in": "r²SCAN", "starting_structure": "a calculated one from the Alexandria database"}, "values": {"sites": {"Sr": {"Vzz_1e21_V_per_m2": 2.81, "asymmetry": 0.2, "isotope": "87Sr", "quadrupole_coupling_size_MHz": 20.7, "highest_NQR_line_MHz": 3.44}, "Mg": {"Vzz_1e21_V_per_m2": -0.73, "asymmetry": 0.0, "isotope": "25Mg", "quadrupole_coupling_size_MHz": 3.51, "highest_NQR_line_MHz": 1.05}, "Ag1": {"Vzz_1e21_V_per_m2": -2.3, "asymmetry": 0.0}, "Ag2": {"Vzz_1e21_V_per_m2": -1.08, "asymmetry": 0.33}, "Al1": {"Vzz_1e21_V_per_m2": -0.51, "asymmetry": 0.0, "Vzz_axis": "along c", "isotope": "27Al", "quadrupole_coupling_size_MHz": 1.8, "highest_NQR_line_MHz": 0.539}, "Al2": {"Vzz_1e21_V_per_m2": -0.51, "asymmetry": 0.0, "Vzz_axis": "along c", "isotope": "27Al", "quadrupole_coupling_size_MHz": 1.8, "highest_NQR_line_MHz": 0.541}, "Al3": {"Vzz_1e21_V_per_m2": 0.6, "asymmetry": 0.3, "Vzz_axis": "at right angles to c", "isotope": "27Al", "quadrupole_coupling_size_MHz": 2.12, "highest_NQR_line_MHz": 0.624}}}, "ground_state": {"method": "r²SCAN", "program": "dft", "energy_above_hull_meV_per_atom": 67, "magnetic_order": "none"}, "notes_on_the_results": {"notes": ["By Löwdin's projections, Al1's p orbital along the axis of Vzz holds 0.85 electrons, and the two across it 0.75 each on average; Al2's p orbital along the axis of Vzz holds 0.85 electrons, and the two across it 0.75 each on average; Al3's p orbital along the axis of Vzz holds 0.86 electrons, and the two across it 0.92 each on average. These counts move charge from anions to cations, so they compare only between sites with like neighbours, and to about 0.03 electron. In our tests an imbalance of under 0.2 electron followed the gradient poorly.", "At Sr, Mg, Ag1 and Ag2, a coarser mesh of k-points may change the gradient by up to a quarter, or by 0.04 × 10²¹ V/m² where it is small."]}, "run_times": {"this_property": ["r²SCAN single point with electric field gradients (10 atoms, 1,690 k-points): 20 s on 16 vCPUs (AMD EPYC).", "r²SCAN single point with electric field gradients (10 atoms, 784 k-points): 40 s on 4 vCPUs (AMD EPYC).", "r²SCAN single point (10 atoms, 384 k-points): 27 s on 4 vCPUs (AMD EPYC).", "Together these used 9.8 vCPU-minutes."]}}